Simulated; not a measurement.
{"formula": "CaMg4Sn2", "space_group": "P4_2/mnm", "property": "electric field gradients and quadrupole couplings", "method": {"name": "r²SCAN", "program": "dft", "known_error": "In our tests on 74 crystals, 83 quadrupole couplings of various elements lay typically 10% from the measured ones, and within 25% four times in five, though small ones can be far off."}, "notes": ["The gradients are for atoms at rest. Vzz is the tensor's principal value of largest size. A coupling is the size of eQVzz/h, for the isotope's tabulated quadrupole moment Q (Stone, IAEA, INDC(NDS)-0833, 2021).", "Spin–orbit coupling is left out, which can move the gradients at and beside Sn. In our tests it moved some heavy elements' by next to nothing, and Bi's in Bi₂Se₃ by over half."], "caution": "Some of these results are doubtful; see the notes after them.", "values": {"sites": {"Ca": {"Vzz_1e21_V_per_m2": 0.34, "asymmetry": 0.5, "isotope": "43Ca", "quadrupole_coupling_size_MHz": 0.336, "highest_NQR_line_MHz": 0.07}, "Mg": {"Vzz_1e21_V_per_m2": 0.73, "asymmetry": 0.57, "Vzz_axis": "at right angles to c", "isotope": "25Mg", "quadrupole_coupling_size_MHz": 3.54, "highest_NQR_line_MHz": 1.0}, "Sn": {"Vzz_1e21_V_per_m2": 7.23, "asymmetry": 0.53}}}, "structure": {"cell": {"a": 8.817, "c": 4.558}, "sites": [["Ca", "2a", 0, 0, 0], ["Mg", "8i", 0.1552, 0.5924, 0], ["Sn", "4f", 0.2924, 0.2924, 0]], "relaxed_in": "r²SCAN", "starting_structure": "a calculated one from the Alexandria database"}, "ground_state": {"method": "r²SCAN", "program": "dft", "energy_above_hull_meV_per_atom": 54, "magnetic_order": "none"}, "notes_on_the_results": {"notes": ["At Ca and Sn, a coarser mesh of k-points may change the gradient by up to a quarter, or by 0.04 × 10²¹ V/m² where it is small."]}, "run_times": {"this_property": ["r²SCAN single point with electric field gradients (14 atoms, 500 k-points): 14 s on 16 vCPUs (AMD EPYC).", "r²SCAN single point with electric field gradients (14 atoms, 252 k-points): 27 s on 4 vCPUs (AMD EPYC).", "Together these used 5.5 vCPU-minutes."]}}